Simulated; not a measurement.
{"formula": "LaZr2F11", "space_group": "Ibam", "property": "relaxed structure and formation energy", "method": {"name": "r²SCAN", "program": "dft", "known_error": "On oxides and halides in our tests, it missed measured formation enthalpies by 0.07 eV per atom and volumes by 1% on average. Its competing phases and elements may have used any of our builds. Put on one zero, their energies agreed within 0.13 meV per atom in nine of ten, but about one magnetic run in fifty ended in another state."}, "notes": ["A learned potential took the relaxation's first steps, and DFT finished it. No distortion of lower symmetry was looked for, except any that an order of spins or orbitals brings, so the crystal may be unstable against one.", "The hull is built from a list of measured and predicted phases of these elements, in the same method. Most of those were relaxed by a learned potential and then loosely by DFT, which in a few left the potential's cell as it was.", "In our tests the cohesive energies of 22 transition metals missed by 0.4 eV per atom on average, and a compound carries its elements' errors in proportion.", "A label such as F1 counts that element's sites, in the structure's order.", "The formation energy is relative to double hcp La, ω-Zr (lower in r²SCAN than its usual form) and F₂ molecules.", "Our list of phases has no other structure of this formula, so none was compared.", "The gap of a halide in r²SCAN is typically 25 to 35% too narrow, by our tests."], "values": {"formation_energy_eV_per_atom": -4.167, "energy_above_hull_meV_per_atom": 11, "cohesive_energy_eV_per_atom": 5.95, "band_gap_eV": 6.72, "gap_is_direct": false, "least_direct_gap_eV": 6.73, "density_g_per_cm3": 3.99, "volume_Å3_per_atom": 15.76, "magnetic_order": "none", "dimensions_of_bonding": 3, "is_polar": false, "nearest_neighbours_Å": {"Zr–F": 2.03, "La–F": 2.42}, "neighbours": {"La": "8 F (4 at 2.42 and 4 at 2.43 Å) [LaF₈ square antiprism]", "Zr": "7 F at 2.03 to 2.11 Å", "F1": "2 Zr at 2.10 Å (180° apart)", "F2": "2 Zr at 2.09 and 2.11 Å (162° apart)", "F3": "1 Zr at 2.03 Å and 1 La at 2.42 Å", "F4": "1 Zr at 2.04 Å and 1 La at 2.43 Å"}, "lowest_mixture_of_other_formulas": [{"formula": "ZrF4", "space_group": "P2_1/c", "share_of_atoms": 0.714, "formation_energy_eV_per_atom": -4.045, "structure_is_from": "the Materials Project"}, {"formula": "LaF3", "space_group": "P-3c1", "share_of_atoms": 0.286, "formation_energy_eV_per_atom": -4.508, "structure_is_from": "the Materials Project"}], "energy_above_that_mixture_meV_per_atom": 11}, "structure": {"cell": {"a": 7.811, "b": 10.144, "c": 11.139}, "sites": [["La", "4a", 0, 0, 0.25], ["Zr", "8j", 0.1317, 0.3195, 0], ["F", "4d", 0.5, 0, 0], ["F", "8j", 0.1306, 0.7197, 0], ["F", "16k", 0.1027, 0.1869, 0.1353], ["F", "16k", 0.2371, 0.0772, 0.3725]], "relaxed_in": "r²SCAN", "before_relaxation": {"source": "a calculated one from the Materials Project", "space_group": "Ibam", "cell": {"a": 7.805, "b": 10.14, "c": 11.117}, "sites": [["La", "4a", 0, 0, 0.25], ["Zr", "8j", 0.1316, 0.3194, 0], ["F", "4d", 0.5, 0, 0], ["F", "8j", 0.1306, 0.7193, 0], ["F", "16k", 0.1029, 0.1857, 0.1351], ["F", "16k", 0.237, 0.0777, 0.372]]}}, "notes_on_the_results": {"notes": ["Through its 8 F, La shares corners with 8 Zr. Through its 7 F, Zr shares corners with 4 La and 3 Zr.", "The relaxed crystal is itself among the listed phases, one from the Materials Project, and the Materials Project or the COD lists a sample in its space group.", "No moments survive from a start with parallel spins.", "The band gap is indirect, from the zone-boundary point k = (0, 0, 1) to Γ. The least direct gap lies at the zone-boundary point k = (0, 0, 1). Here k is in the reciprocal axes of the conventional cell."]}, "run_times": {"relaxation_and_ground_state": ["r²SCAN single point (28 atoms, 3×3×3 k-mesh, spin-polarised): 25 s on 4 vCPUs (Intel Xeon).", "r²SCAN single point (28 atoms, 96 k-points): 10 s on 16 vCPUs (AMD EPYC).", "r²SCAN relaxation (28 atoms, 3×3×3 k-mesh, 5 steps): 8 s on 16 vCPUs (AMD EPYC).", "r²SCAN single point with band energies, 2 runs (28 atoms, 3×3×3 k-mesh): 9 s (bands at 14 k-points) and 13 s (bands at 53 k-points) on 16 vCPUs (AMD EPYC).", "r²SCAN single point with band energies (28 atoms, 3×3×3 k-mesh, bands at 10 k-points): 18 s on 4 vCPUs (AMD EPYC).", "Together these used 14 vCPU-minutes."]}}